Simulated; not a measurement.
{"formula": "Ba2GeS4", "space_group": "Pnma", "property": "large polarons", "method": {"name": "r²SCAN+rVV10, by Fröhlich's model and Feynman's solution of it, from the band masses, the Born charges and the vibrations at Γ, with the response to a field in r²SCAN", "program": "dft", "known_error": "In our tests on six simple semiconductors and halides, the electrons' coupling lay within 20% of the value that follows from measurements in five (listed by Devreese, arXiv:cond-mat/0004497) and was half of it in CuCl (whose measured phonon we took from memory), and holes, edges of d or f bands and compounds of Pb, Bi or Po weren't tested."}, "notes": ["Masses are in electron masses, at the polar phonons' energy from each band edge, and α is the Fröhlich coupling. The model leaves out short-range forces, which can trap a carrier whatever its α.", "The remaining notes are on the crystal's structure and ground state.", "A real form can lie above another if it is made at high pressure or temperature. DFT can also misrank two forms, as r²SCAN puts rutile above anatase, and hcp Co above bcc.", "The gap in r²SCAN+rVV10 is typically 20 to 30% too narrow, by our tests."], "structure": {"cell": {"a": 8.963, "b": 6.831, "c": 12.279}, "sites": [["Ba", "4c", 0.0186, 0.25, 0.1704], ["Ba", "4c", 0.3738, 0.25, 0.9179], ["Ge", "4c", 0.2725, 0.25, 0.5754], ["S", "4c", 0.0161, 0.25, 0.9048], ["S", "4c", 0.1877, 0.25, 0.4062], ["S", "8d", 0.1743, 0.5131, 0.6471]], "relaxed_in": "r²SCAN+rVV10", "starting_structure": "a measured one from the Crystallography Open Database"}, "values": {"electron_frohlich_coupling": 2.77, "electron_polaron_binding_meV": 67, "electron_polaron_mass_m_e": 1.2, "hole_frohlich_coupling": 3.49, "hole_polaron_binding_meV": 85, "hole_polaron_mass_m_e": 2.4, "mean_longitudinal_polar_phonon_meV": 23}, "ground_state": {"method": "r²SCAN+rVV10", "program": "dft", "energy_above_hull_meV_per_atom": 15, "magnetic_order": "none"}, "notes_on_the_results": {"notes": ["ε∞ is 4.93 and ε₀ is 15.4, and 1/ε∞ − 1/ε₀, as a mean over directions, is 0.136. The longitudinal polar modes that screen most lie between 11 and 54 meV. One mean stands for them only roughly.", "Electrons, at Γ: the conductivity mass is 0.56, and α uses ⟨√m⟩² = 0.67. Summed over the polar modes, α is 2.77, and with a mean phonon of 23 meV the length √(ħ/2mω) is 15.7 Å. The polaron is bound by 66.9 meV, and its mass is 1.2. With the band's anisotropy, the coupling adds to the polaron's mass, to first order, as α = 3.55 would in a round band. By direction and band, the masses run from about 0.29 to 3.6 or more, so one mass stands for them only roughly.", "Holes, at Γ: the conductivity mass is 0.71, and α uses ⟨√m⟩² = 1.1. Summed over the polar modes, α is 3.49, and with a mean phonon of 23 meV the length √(ħ/2mω) is 12.4 Å. The polaron is bound by 85.4 meV, and its mass is 2.4. With the band's anisotropy, the coupling adds to the polaron's mass, to first order, as α = 5.35 would in a round band. By direction and band, the masses run from about 0.27 to 4.4 or more, so one mass stands for them only roughly.", "Each band within 0.12 eV of an edge is calculated out to 0.4 Å⁻¹ from it, and interpolated smoothly between the calculated directions. The conductivity mass is from the carriers' mean squared speed in those bands, by Boltzmann's weights. Their kT is set to two fifths of the phonons' energy, so that a parabolic band's current would be carried at that energy.", "For the coupling and the range of masses, a band is taken as a parabola in each direction, which understates α and the polaron's mass where it flattens further out. Where it doesn't reach the phonons' energy, the parabola is fitted where it comes nearest to that, and is rough. In the coupling, a split-off band counts by its Boltzmann factor at 300 K, or is left out if it's over 0.04 eV away and flat in some direction. A polaron's mass is the conductivity mass times the factor that Feynman's whole solution gives for the ellipsoid that best fits its band.", "The remaining notes are on the crystal's structure and ground state.", "The crystal lies 15 meV per atom above another structure of this formula, one built by analogy with a form of Sr₂GeS₄, in space group P2_1/m."]}, "run_times": {"this_property": ["r²SCAN+rVV10 finite-difference Γ-point phonons with their ground state (28 atoms, 24 k-points): 4.6 min on 16 vCPUs (AMD EPYC).", "r²SCAN DFPT permittivity and Born charges with their ground state (28 atoms, 24 k-points, further k-points of its own for the field's response): 2.8 min on 16 vCPUs (AMD EPYC).", "r²SCAN+rVV10 single point with band energies, 4 runs (28 atoms, 18 k-points): from 14 s (bands at 16 k-points) to 53 s (bands at 169 k-points) on 16 vCPUs, summing to 1.8 min.", "Together these used 2.5 vCPU-hours."]}}